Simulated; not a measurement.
{"material": "amorphous Si₇₃B₂₇ oxynitride with 48% N", "family": "silicate glasses and oxynitrides", "design": {"base": "Si", "second": "B", "second_percent": 27, "third": null, "third_percent": 0, "fourth": null, "fourth_percent": 0, "nitrogen": 48}, "nominal_atomic_percent": {"B": 10.78, "N": 28.83, "O": 31.23, "Si": 29.15}, "method": "One cell of this glass, which learned potentials quenched from the melt and DFT then relaxed. One cell's values scatter about the glass's. Springs kept the hot anions from pairing. So fast a quench leaves more disorder than a real glass has, and the composition may really crystallise or unmix. VASP then calculated the cells in r²SCAN+rVV10 at one k-point, without spin. A cell counts as relaxed if no force is over 0.15 eV/Å. A learned potential proposes how the ions follow a strain or a field, and directions in which it slides are pinned. That can leave one cell's modulus a fifth too high. The moduli are Voigt's averages, an upper bound. Neighbours are counted within 1.32 times the cation's usual distance to its three nearest anions, and their means are over the cations. The mean bond length averages each kind of bond's median. The formation energy is from the elements' crystals and molecules, whose runs had their own cutoff and k-meshes, with no correction. The electrons' responses are plain r²SCAN's. The spectrum is of independent electrons on a finer mesh, with the empty bands raised by HSE06's shift. Tauc's line is fitted where α is 30,000 to 200,000 per cm, and no gap is given where it ends well below the cells' lowest transitions. The index is at 633 nm, from ε∞ in a finite field, with that spectrum's dispersion.", "check_against_measurements": {"summary": "Against measurements on dense films and bulk glasses of oxides and oxynitrides, this method's mean error, and its root-mean-square error in a change, were: density 1% low and 5% (45 cases); Young's modulus 18% low and 21% (29 cases); index 1% high and 3% (34 cases); dielectric constant κ 3% low and 37% (76 cases); Tauc gap 13% low and 23% (31 cases, and 1 with no value). Over amorphous materials of all sorts, they were 1% high and 2% for 50 bond lengths, and 1% high and 13% for 53 coordination numbers. No formation energy or thermal conductivity was compared.", "properties": {"density": {"bar": "met", "least_change_taken_as_resolved": "12%"}, "Young's modulus": {"bar": "missed, with an error in a change of 21% (23% among films), against a bar of 11% and 64% for predicting no change", "least_change_taken_as_resolved": "26%"}, "refractive index": {"bar": "missed, with an error in a change of 4.1% among films, against a bar of 3.5% and 19% for predicting no change", "least_change_taken_as_resolved": "7%"}, "dielectric constant κ": {"bar": "missed, with an error in a change of 37% (45% among films), against a bar of 15% and 90% for predicting no change", "least_change_taken_as_resolved": "45%"}, "Tauc gap": {"bar": "missed, with an error in a change of 23%, against a bar of 9% and 39% for predicting no change", "least_change_taken_as_resolved": "26%"}, "mean bond length": {"bar": "missed, with an error in a change of 2.7% among films, against a bar of 2% and 22% for predicting no change", "least_change_taken_as_resolved": "4%"}, "mean coordination number": {"bar": "missed, with an error in a change of 13% (15% among films), against a bar of 10% and 69% for predicting no change", "least_change_taken_as_resolved": "17%"}}}, "caution": "Some of these results are doubtful; see the notes after them.", "atoms_in_the_cell": {"B": 11, "N": 29, "O": 31, "Si": 29}, "density_g_per_cm3": 2.61, "youngs_modulus_gpa": 139.996, "mean_coordination": 3.725, "mean_bond_length_angstrom": 1.627, "formation_energy_ev_per_atom": -1.886, "bulk_modulus_gpa": 96.044, "shear_modulus_gpa": 55.684, "failures": [], "structure_from_the_learned_potential": {"cubic_cell_side_angstrom": 10.533, "positions_angstrom": {"B": [[0.963, 3.985, 3.982], [2.58, 0.785, 4.859], [4.818, 2.36, 0.257], [1.422, 7.182, 7.41], [1.222, 5.83, 9.502], [3.143, 7.13, 2.351], [2.629, 2.652, 7.931], [4.78, 2.25, 6.67], [3.535, 6.587, 8.693], [6.943, 0.954, 6.917], [2.508, 9.919, 9.685]], "N": [[8.282, 4.955, 0.546], [4.213, 5.407, 8.235], [1.804, 2.325, 9.102], [2.062, 6.637, 8.613], [4.684, 2.034, 1.655], [4.934, 3.614, 6.251], [9.994, 0.886, 1.718], [8.651, 7.831, 8.262], [4.005, 3.423, 10.208], [5.766, 9.153, 4.647], [3.867, 9.762, 10.127], [2.116, 10.184, 8.284], [7.692, 3.844, 5.291], [0.132, 2.783, 3.682], [10.311, 6.02, 9.509], [4.513, 9.324, 7.363], [3.288, 10.289, 5.504], [5.525, 3.921, 3.57], [3.664, 5.995, 3.08], [9.711, 2.206, 6.309], [1.948, 2.449, 1.446], [5.673, 1.08, 6.357], [5.919, 6.092, 4.84], [0.886, 5.485, 3.903], [7.646, 2.105, 7.665], [7.923, 10.379, 7.02], [1.274, 10.316, 10.433], [1.454, 4.856, 0.033], [8.277, 8.182, 5.279]], "O": [[6.226, 1.095, 3.614], [10.007, 3.488, 1.215], [0.191, 6.747, 7.007], [7.337, 2.747, 1.982], [5.619, 9.774, 1.839], [5.618, 5.598, 0.072], [7.905, 9.544, 3.017], [1.358, 1.065, 5.397], [9.089, 9.469, 10.469], [3.039, 10.417, 1.997], [3.965, 7.887, 1.588], [3.73, 1.909, 7.528], [3.126, 1.516, 3.843], [2.35, 3.79, 7.25], [6.449, 6.277, 2.286], [10.07, 0.724, 8.603], [7.583, 7.451, 0.316], [9.688, 0.095, 4.576], [4.359, 7.5, 9.224], [2.03, 8.118, 6.621], [2.274, 3.762, 4.366], [10.195, 8.182, 3.47], [6.53, 9.213, 9.333], [8.301, 2.429, 10.119], [5.814, 1.749, 10.029], [3.174, 5.756, 5.748], [6.361, 3.947, 8.862], [6.491, 7.827, 6.857], [10.161, 6.295, 1.69], [1.842, 7.512, 2.456], [8.939, 4.848, 7.516]], "Si": [[7.981, 8.5, 9.73], [9.543, 6.31, 8.048], [9.062, 1.083, 7.421], [9.068, 9.164, 4.1], [10.114, 5.222, 0.482], [5.938, 2.471, 2.77], [8.553, 3.525, 6.596], [3.165, 1.498, 2.234], [6.159, 4.324, 5.155], [2.849, 9.478, 6.951], [6.376, 10.03, 3.253], [7.01, 6.039, 0.786], [6.984, 2.513, 9.197], [2.594, 5.374, 4.278], [5.352, 5.615, 3.266], [6.538, 7.642, 5.225], [0.322, 2.258, 2.043], [7.942, 8.619, 6.902], [4.126, 9.466, 1.28], [0.436, 6.851, 2.949], [10.427, 1.546, 4.89], [8.354, 3.336, 0.927], [3.676, 4.652, 6.82], [4.946, 10.081, 5.874], [2.264, 3.356, 10.502], [5.025, 4.622, 9.479], [10.284, 10.325, 0.582], [1.107, 0.795, 9.0], [4.945, 8.987, 8.958]]}}, "structure_relaxed_by_dft": {"cubic_cell_side_angstrom": 10.531, "positions_angstrom": {"B": [[0.964, 3.996, 3.986], [2.584, 0.791, 4.861], [4.821, 2.345, 0.239], [1.42, 7.183, 7.411], [1.224, 5.815, 9.49], [3.144, 7.137, 2.346], [2.622, 2.638, 7.933], [4.778, 2.242, 6.669], [3.532, 6.59, 8.692], [6.941, 0.955, 6.902], [2.508, 9.909, 9.695]], "N": [[8.277, 4.953, 0.567], [4.204, 5.403, 8.245], [1.802, 2.306, 9.105], [2.057, 6.642, 8.61], [4.685, 2.03, 1.642], [4.934, 3.612, 6.255], [9.978, 0.896, 1.727], [8.65, 7.833, 8.269], [4.005, 3.405, 10.191], [5.771, 9.15, 4.637], [3.876, 9.774, 10.127], [2.113, 10.17, 8.288], [7.684, 3.802, 5.27], [0.13, 2.795, 3.684], [10.306, 5.991, 9.495], [4.513, 9.337, 7.363], [3.287, 10.282, 5.495], [5.513, 3.922, 3.563], [3.662, 6.008, 3.085], [9.716, 2.222, 6.315], [1.946, 2.439, 1.444], [5.675, 1.084, 6.342], [5.931, 6.088, 4.838], [0.89, 5.504, 3.907], [7.645, 2.111, 7.657], [7.919, 10.38, 7.022], [1.262, 10.298, 10.436], [1.462, 4.852, 0.034], [8.279, 8.194, 5.282]], "O": [[6.216, 1.096, 3.619], [10.011, 3.494, 1.212], [0.187, 6.743, 7.005], [7.331, 2.734, 1.975], [5.63, 9.772, 1.832], [5.605, 5.579, 0.096], [7.912, 9.555, 3.021], [1.366, 1.079, 5.412], [9.074, 9.473, 10.485], [3.044, 10.407, 2.01], [3.97, 7.888, 1.58], [3.724, 1.897, 7.525], [3.135, 1.52, 3.844], [2.345, 3.783, 7.253], [6.445, 6.293, 2.293], [10.065, 0.717, 8.588], [7.573, 7.442, 0.304], [9.699, 0.101, 4.596], [4.368, 7.504, 9.213], [2.03, 8.119, 6.614], [2.283, 3.769, 4.366], [10.2, 8.203, 3.462], [6.534, 9.227, 9.33], [8.314, 2.438, 10.109], [5.823, 1.732, 10.01], [3.177, 5.761, 5.756], [6.367, 3.95, 8.873], [6.491, 7.825, 6.858], [10.171, 6.306, 1.68], [1.843, 7.524, 2.45], [8.915, 4.853, 7.501]], "Si": [[7.975, 8.504, 9.732], [9.533, 6.306, 8.043], [9.059, 1.088, 7.413], [9.072, 9.175, 4.107], [10.119, 5.216, 0.483], [5.928, 2.467, 2.764], [8.543, 3.524, 6.587], [3.171, 1.497, 2.235], [6.158, 4.314, 5.153], [2.849, 9.48, 6.948], [6.378, 10.034, 3.25], [7.003, 6.035, 0.793], [6.991, 2.513, 9.192], [2.596, 5.385, 4.284], [5.349, 5.618, 3.269], [6.542, 7.641, 5.224], [0.323, 2.264, 2.046], [7.946, 8.617, 6.908], [4.135, 9.467, 1.276], [0.436, 6.866, 2.945], [10.434, 1.563, 4.899], [8.354, 3.332, 0.931], [3.672, 4.647, 6.826], [4.949, 10.078, 5.866], [2.265, 3.347, 10.497], [5.02, 4.615, 9.482], [10.28, 10.312, 0.61], [1.098, 0.776, 9.002], [4.946, 8.995, 8.955]]}}, "notes_on_the_results": {"known_limit": "Over the 6 cells of amorphous Si₇₃B₂₇ oxynitride with 48% N, 10 of the 64 B atoms have only two neighbours. The learned potential's fast quench often leaves such atoms, so boron's coordination here, and the properties that depend on it, needn't be a real glass's."}, "run_times": ["melt and quench on the learned potential PET-MAD-S 1.6 (with VASP's single points, to correct its pressure), 6 runs (98 to 100 atoms): 2,905 to 8,214 s each on 4 vCPUs (AMD EPYC, Intel Xeon).", "r²SCAN+rVV10 relaxation in VASP, 6 runs (98 to 100 atoms): 176 to 677 s each on 16 vCPUs (AMD EPYC, Intel Xeon).", "r²SCAN response to a field in VASP, 4 runs (98 to 100 atoms): 1,082 to 1,292 s each on 16 vCPUs (AMD EPYC).", "r²SCAN+rVV10 force constants in VASP, 4 runs (98 to 100 atoms): 377 to 714 s each on 16 vCPUs (AMD EPYC).", "r²SCAN+rVV10 elastic constants in VASP, 6 runs (98 to 100 atoms): 546 to 1,033 s each on 16 vCPUs (AMD EPYC, Intel Xeon).", "HSE06 levels in VASP, 4 runs (98 to 100 atoms): 126 to 155 s each on 16 vCPUs (AMD EPYC).", "r²SCAN optical spectrum in VASP, 4 runs (98 to 100 atoms): 353 to 689 s each on 16 vCPUs (AMD EPYC, Intel Xeon).", "r²SCAN response to a field in VASP (again, by damped steps, as the Born charges had missed their sum rule), 2 runs (100 atoms): 1,481 to 1,793 s each on 16 vCPUs (AMD EPYC)."]}